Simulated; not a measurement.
{"formula": "BiCuOSe", "space_group": "P4/nmm", "property": "relaxed structure and ground state", "method": {"name": "LDA", "program": "dft", "in_general": "The crystal is relaxed with density functional theory in a plane-wave PAW code, using LDA, the local density approximation, with spin. DFT starts from a learned potential's guess (PET-MAD or PET-OMat) where that lies near the starting structure, and from the starting structure too where the guess goes far. A few collinear magnetic orders are tried wherever a moment survives, and the relaxation keeps the starting symmetry unless such an order lowers it. All this is at 0 K, for perfectly ordered crystals, without zero-point energy, spin–orbit coupling, a Hubbard U or long-range dispersion forces.", "caveats": ["Spin–orbit coupling, which is left out, may narrow or close this gap. In our tests on 266 insulators with bismuth, pooled over methods from PBE and r²SCAN to hybrids and G₀W₀, it took 0.45 eV off the gap in the median, and up to 1.7.", "Its PAW files were made for PBE, and in tests two programs' LDA formation energies typically differed by 0.01 eV per atom, and by 0.02 in oxides."]}, "values": {"volume_Å3_per_atom": 16.4, "density_g_per_cm3": 9.3, "formation_energy_eV_per_atom": -0.777, "band_gap_eV": 0.27, "least_direct_gap_eV": 0.39, "magnetic_order": "none"}, "structure": {"origin_choice": 2, "cell": {"a": 3.858, "c": 8.816}, "sites": [["Bi", "2c", 0.25, 0.25, 0.3576], ["Cu", "2a", 0.75, 0.25, 0], ["O", "2b", 0.75, 0.25, 0.5], ["Se", "2c", 0.25, 0.25, 0.8279]], "relaxed_in": "LDA", "starting_structure": "a calculated one from the Materials Project", "before_relaxation": {"space_group": "P4/nmm", "origin_choice": 2, "cell": {"a": 3.95, "c": 9.068}, "sites": [["Bi", "2c", 0.25, 0.25, 0.3602], ["Cu", "2a", 0.75, 0.25, 0], ["O", "2b", 0.75, 0.25, 0.5], ["Se", "2c", 0.25, 0.25, 0.8272]]}}, "notes_on_the_results": {"notes": ["Relaxed BiCuOSe: space group P4/nmm, 8 atoms in the primitive cell, 16.40 Å³ per atom, 9.30 g/cm³", "Neighbours: Bi has 4 O at 2.30 Å and 4 Se at 3.18 Å. Cu has 4 Se at 2.45 Å and 4 Cu at 2.73 Å [CuSe₄ tetrahedron, angles 104 to 112°]. O has 4 Bi at 2.30 Å. Se has 4 Cu at 2.45 Å and 4 Bi at 3.18 Å. The shortest Bi–Cu distance is 3.70 Å and Bi–Bi 3.71 Å.", "Formation energy: −0.777 eV per atom, from rhombohedral Bi (space group R-3m), fcc Cu (space group Fm-3m), O₂ molecules and trigonal Se (space group P3_121).", "Magnetism: no moments survive from a start with parallel spins.", "Band gap (LDA): 0.27 eV, indirect, from a point near k = (0.17, 0.17, 0.01) to Z. The least direct gap is 0.39 eV, at Z. Spin–orbit coupling, which is left out, may narrow or close this gap. In our tests on 266 insulators with bismuth, pooled over methods from PBE and r²SCAN to hybrids and G₀W₀, it took 0.45 eV off the gap in the median, and up to 1.7. Here k is in the reciprocal axes of the conventional cell."]}, "run_times": {"this_calculation": ["LDA single point, 4 runs (8 atoms): from 4 s (100 k-points, spin-polarised, light settings) to 10 s (512 k-points) on 4 vCPUs (AMD EPYC), summing to 25 s.", "LDA relaxation, 2 runs (8 atoms): 7 s (128 k-points, 6 steps) and 16 s (294 k-points, 5 steps) on 4 vCPUs (AMD EPYC).", "LDA single point with band energies, 3 runs (8 atoms, 192 k-points): from 8 s (bands at 14 k-points) to 12 s (bands at 94 k-points) on 4 vCPUs (AMD EPYC), summing to 29 s.", "Together these used 5.1 vCPU-minutes."]}}